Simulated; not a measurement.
{"formula": "AuO", "space_group": "C2/c", "property": "surface energy and work function", "of": {"face": "(0 0 1)", "terminations": ["O, with 2 Au at 0.65 Å beneath it as cut", "O, with 2 Au at 0.65 Å beneath it as cut"]}, "method": {"name": "r²SCAN on a slab", "program": "dft", "known_error": "In our r²SCAN tests, work functions were 0.2 eV too low on average and up to 0.7 (37 faces of 16 crystals), and five elements' mean surface energies within 21% of measurement; compounds' are untested."}, "notes": ["The surface stress is rough: in our test on one face of a metal, it went from 0.8 to 1.9 N/m with the mesh and the thickness.", "The cut breaks 8.0 Au–O (2.02 Å) and 4.0 Au–Au (2.80 Å) bonds per nm², for the two new faces together.", "The slab's two sides end in the same planes, but their atoms may lie differently, so its energy and stress are their means, and any pair of numbers has one for each.", "The slab is bare and stoichiometric. A learned potential (PET-OMat) chose its cut and starting positions, from which r²SCAN relaxed it. A reconstruction may have been missed, and no other thickness was tried.", "The values leave out spin–orbit coupling."], "caution": "Some of these results are doubtful; see the notes after them.", "structure": {"cell": {"a": 13.022, "b": 3.833, "c": 5.607, "beta": 113.69}, "sites": [["Au", "4a", 0, 0, 0], ["Au", "4c", 0.25, 0.25, 0], ["O", "8f", 0.1661, 0.0949, 0.627]], "relaxed_in": "r²SCAN", "starting_structure": "a calculated one from the Open Quantum Materials Database", "slab": {"atoms": 48, "thickness_A": 15.4, "surface_cell": {"a": 6.79, "b": 7.67, "gamma": 106.4}}}, "values": {"mean_surface_energy_J_per_m2": 0.96, "work_function_eV": [6.33, 6.14], "mean_tensile_surface_stress_averaged_over_directions_N_per_m": 0.9, "outer_atoms_move_out_from_slab_middle_A": [{"O": {"least": -0.07, "greatest": 0.19}}, {"O": 0.01}]}, "ground_state": {"method": "r²SCAN", "program": "dft", "energy_above_hull_meV_per_atom": 4, "magnetic_order": "none"}, "notes_on_the_results": {"notes": ["Relaxing forms new Au–O bonds of 2.03 Å in place of severed ones, and doubles the face's cell.", "It moves O atoms by up to 1.5 Å, so the values are of a face that has rearranged, and may no longer end as it was cut.", "The remaining notes are on the crystal's structure and ground state.", "The ground state's bands, in r²SCAN, touch or overlap only slightly, and that functional can close a real gap."]}, "run_times": {"this_property": ["The learned potential PET-OMat, first guess at the structure, which DFT may not use (8 atoms): 9 s on 4 vCPUs (AMD EPYC).", "The learned potential PET-OMat, screening and relaxations of candidate slabs, 4 runs (at most 112 atoms): from 68 s (1 face) to 6.5 min (12 faces) on 16 vCPUs, summing to 12 min.", "r²SCAN relaxation in a fixed cell, 3 runs (cell with vacuum): from 87 s (48 atoms, 35 k-points, 6 steps) to 2.4 min (48 atoms, 30 k-points, 7 steps) on 16 vCPUs (AMD EPYC), summing to 5.5 min.", "r²SCAN single point, 6 runs: from 17 s (8 atoms, 1,344 k-points) to 2.1 min (48 atoms, 64 k-points, cell with vacuum) on 16 vCPUs, summing to 6.9 min.", "Together these used 6.5 vCPU-hours.", "These runs were for 3 cuts of its faces together."]}}